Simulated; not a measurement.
{"material": "amorphous Si₈₁Al₁₉ oxynitride with 50% N", "nominal_atomic_percent": {"Al": 7.53, "N": 30.19, "O": 30.19, "Si": 32.09}, "how_its_cells_were_made": "The learned potential PET-MAD-S 1.6 cooled 6 melts of about 99 atoms (starting temperature 4000 to 4400 K) at 87 to 96 K/ps, with its pressure corrected to DFT's, to 45% of their starting temperature, and then to 300 K in a few ps. VASP, in r²SCAN+rVV10 without spin, then relaxed each glass's atoms and volume at 0 K. Springs kept the hot anions from pairing. So fast a quench leaves more disorder than a real glass has, and the composition may really crystallise or unmix.", "cell": "Number 2 of 6. One cell's values scatter about the glass's.", "atoms_in_the_cell": {"Al": 8, "N": 30, "O": 31, "Si": 32}, "structure": {"method": "A learned potential's quench, last relaxed in r²SCAN+rVV10 by our DFT code.", "cubic_cell_side_angstrom": 10.659, "positions_angstrom": {"Al": [[6.35, 3.68, 7.26], [9.15, 6.4, 2.21], [2.68, 1.0, 8.66], [7.7, 4.04, 4.87], [1.4, 7.18, 0.32], [0.42, 9.37, 6.09], [6.24, 6.9, 7.35], [7.71, 2.27, 10.36]], "N": [[0.14, 7.41, 1.87], [6.66, 0.5, 0.06], [8.4, 2.01, 1.33], [0.14, 3.1, 2.54], [0.48, 3.33, 10.52], [0.56, 8.58, 7.74], [0.78, 8.85, 4.37], [2.56, 1.98, 7.09], [0.89, 0.69, 9.02], [7.02, 5.66, 4.28], [6.21, 5.35, 8.21], [5.62, 8.47, 1.58], [8.96, 1.62, 9.27], [8.65, 2.94, 3.84], [1.01, 6.18, 9.37], [0.04, 3.55, 5.39], [2.57, 4.0, 8.88], [3.67, 10.18, 0.72], [9.38, 6.84, 4.03], [4.0, 1.68, 9.77], [2.65, 0.21, 3.11], [10.64, 3.48, 8.18], [7.66, 7.59, 6.41], [0.85, 8.88, 10.45], [2.54, 4.59, 6.02], [6.71, 1.77, 7.49], [5.49, 10.14, 8.5], [4.67, 1.87, 1.88], [1.47, 6.18, 4.42], [4.84, 4.14, 0.05]], "O": [[0.76, 10.05, 2.07], [6.89, 8.28, 4.01], [8.24, 3.97, 6.59], [7.16, 8.49, 9.92], [4.4, 6.21, 4.94], [6.78, 10.2, 6.03], [5.14, 10.34, 3.58], [4.36, 8.08, 9.86], [3.78, 1.87, 4.59], [0.08, 0.95, 4.12], [2.48, 7.07, 6.86], [4.89, 4.44, 2.94], [2.83, 9.78, 8.52], [0.2, 5.87, 6.8], [8.8, 4.79, 1.68], [9.39, 9.72, 5.97], [4.35, 0.2, 6.37], [5.87, 3.84, 5.43], [8.08, 10.13, 8.16], [1.83, 10.64, 5.58], [1.76, 1.44, 0.92], [2.67, 3.77, 1.6], [9.38, 1.65, 6.68], [9.19, 9.99, 0.82], [2.91, 7.49, 1.2], [8.16, 7.59, 1.5], [4.84, 7.91, 7.34], [6.39, 6.2, 0.22], [4.6, 3.44, 7.84], [7.45, 10.36, 2.66], [7.3, 3.82, 9.91]], "Si": [[5.44, 5.07, 4.34], [7.82, 7.1, 4.69], [6.83, 7.66, 0.66], [1.27, 2.94, 1.31], [0.95, 4.43, 9.27], [4.16, 0.94, 3.29], [6.86, 9.98, 9.43], [0.35, 7.36, 3.74], [4.31, 3.61, 1.64], [4.76, 0.88, 0.41], [4.3, 8.91, 8.47], [2.22, 0.05, 1.51], [10.49, 9.04, 1.13], [4.09, 8.49, 0.77], [10.31, 2.51, 4.07], [6.2, 4.98, 9.88], [6.25, 9.31, 2.99], [2.88, 6.2, 5.52], [9.75, 3.26, 6.78], [9.07, 3.3, 2.21], [8.3, 1.21, 7.8], [1.05, 9.64, 8.98], [1.21, 10.42, 3.9], [1.04, 6.93, 7.77], [4.01, 3.34, 9.47], [5.8, 0.37, 7.04], [0.9, 4.98, 5.55], [2.98, 3.58, 7.27], [7.99, 9.25, 6.52], [10.58, 2.12, 9.31], [8.04, 0.39, 1.36], [3.08, 1.05, 5.84]]}}, "density": {"method": "The volume that VASP's r²SCAN+rVV10 gave after the learned potential's quench.", "known_error": "It was 4% from the measured density (root mean square) in 45 oxide glasses and dense films.", "g_per_cm3": 2.78}, "thermal_conductivity": {"method": "Calculated by the harmonic theory of Allen and Feldman, in r²SCAN+rVV10 without spin, by our plane-wave PAW DFT code. That relaxed the cell's atoms again at its volume, to 0.003 eV/Å, and found its force constants by perturbation theory, at 500 eV and Γ. They were interpolated to 4×4×4 wavevectors, with the long-ranged forces of the Born charges. A mode's diffusivity sums its couplings to the others by the heat flux, and we gave that sum's delta function a Gaussian's standard deviation of 1.7 meV, which is four spacings of the lower half of the modes. The modes have Bose–Einstein statistics, and the structure is frozen at every temperature. Anharmonicity, the long free paths of sound waves, any electrons' heat and a film's interfaces are left out.", "known_error": "It usually reads low, and it failed its check on films. For about 55 bulk oxide glasses at room temperature, it gave a median 0.8 of the measured value, and 0.65 to 1.1 for eight in ten. About a quarter of those were measured as diffusivities, which we multiplied by our own heat capacities. For 19 oxide and nitride films the median was 0.8 too, but that range was 0.5 to 1.6, and it predicted the changes between one laboratory's films no better than assuming none. In–Zn and In–Ga–Zn oxides read 0.45 to 0.75, and no oxide of Hf or Zr could be checked. Other temperatures are nearly unchecked, and the cold values can be much lower still, as Si₃N₄'s was at 100 K.", "at_300_k_w_per_m_k": 1.16, "along_x_y_and_z_at_300_k_w_per_m_k": [1.13, 1.2, 1.14], "by_temperature_w_per_m_k": {"100 K": 0.454, "150 K": 0.707, "200 K": 0.9, "250 K": 1.05, "300 K": 1.16, "400 K": 1.31, "500 K": 1.4, "600 K": 1.46}}, "dielectric_response": {"method": "Perturbation theory in r²SCAN+rVV10 by our DFT code, on a shifted 2×2×2 mesh, with the ions' part from the harmonic modes at Γ. One soft mode can dominate that part in a cell.", "known_error": "These weren't themselves checked against measurements. In 356 oxide cells both constants were a median 2% above those of a method in VASP, whose static constant erred by about 25% against measured oxides. That one was 1.6 to 1.8 times too high for five of nine films with much La or Zr, and only 0.4 to 0.6 of the four highest measured constants, those of Nb₂O₅, SrTa₂O₆, LaLuO₃ and a bismuth borate.", "electronic_dielectric_constant": 3.15, "static_dielectric_constant": 6.71, "mean_born_charges_e": {"Al": 2.7, "N": -2.23, "O": -1.89, "Si": 3.24}}, "run_times": ["r²SCAN+rVV10 relaxation, perturbation theory with a field and Allen–Feldman sums in our DFT code (101 atoms): 369 s on 16 vCPUs (AMD EPYC)."]}